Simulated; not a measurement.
{"film": "amorphous In–Ga oxide (In:Ga = 1:2)", "defect": "one H in an oxygen vacancy", "method": "Plane-wave PAW DFT in VASP 6.6.1, with the potentials In_d, Ga_d_GW, Zn, O and H, at 450 eV, in a periodic amorphous cell of about 72 metal atoms, made self-consistent at the one k-point (¼, ¼, ¼). Each run begins with a rough one in PBEsol, which in a charged cell gives a BRMIX warning, as it starts from neutral atoms. Every run is a single point at a structure that r²SCAN relaxed in our DFT code, in a cell that a learned potential had quenched. A defect's structure is a minimum from a search about one site. It needn't be the lowest there, nor its charge the stable one. The cell has one defect for about 100 O, and a uniform background cancels any charge. Its O are matched to the perfect film's by the least movement, which also names any vacant site, and a distance from the defect is from the nearest of that site and its H. r²SCAN and LAK are meta-GGAs, and HSE06 is a screened hybrid. A quadrupole coupling, as NMR sees it, is C_Q = eQV_zz/h, where V_zz is the largest principal value in size of the electric field gradient at the nucleus, with the atoms at rest and no spin. η is that tensor's asymmetry, from 0 to 1, and near 1 the sign of C_Q means little. Q is 2.85783 for ²H, −25.58 for ¹⁷O, 772 for ¹¹⁵In, 107 for ⁷¹Ga and 122 for ⁶⁷Zn, in mb (Pyykkö, Mol. Phys. 116, 1328, 2018), the last good to 8%. The cores are frozen, so their polarisation is left out. The atoms described are any H, any hydroxyl's O, the nearest metal to any H on metal and, where electrons are trapped, the nearby metal or pair of metals whose spheres gain most s electrons in r²SCAN. Beside an H, those must also match the metals that hold the electrons in our DFT code. If that leaves no O or no metal, the most changed one is added, which is that within 4 Å whose 1s level the defect moves most, up or down. In, Ga and Zn count as bonded to O within 2.65, 2.35 and 2.5 Å, and to H within 2.45, 2.2 and 2.25, and H to O within 1.3.", "film's_making": "The film is modelled by 8 cubic, periodic and stoichiometric cells of 180 atoms, with no surface and no hydrogen of their own. A learned potential cooled each from a melt, at 10 K/ps from 1,900 to 700 K, at no pressure. r²SCAN relaxed the cells to zero pressure, though a cube keeps a shear stress of about 1 GPa, and aged them: it put a vacancy (neutral, and +2) or a proton at each O, or a hydride beside each metal atom, relaxed, undid that and relaxed again, and kept any form that was over 0.04 eV lower with no O–O or metal–metal bond. A wider search can still find lower ones. A sputtered or ALD film isn't made so, and its structure may differ.", "known_errors": "Against PySCF's r²SCAN with all electrons in 11 small molecules, the gradients at In, Ga and Zn were on average 10 to 12% too small with the usual potentials, and 2 to 4% with semicore ones, which free the next s and p shells. With either they were about 4% too small at O, and 3% too large at H. In four cells of amorphous InGaZnO₄, semicore potentials raised In's by 10%, Ga's by 9% and Zn's by 4%. No value here is corrected for that. In five defects' cells with the usual potentials, a cutoff of 600 eV or four k-points moved an element's in r²SCAN by under 1% on average. No larger cell was tried, and no second code has repeated a film.", "lab_check": "Against seven measured couplings of Zn, Ga and O in crystalline oxides and hydroxides, r²SCAN's median miss was 20%, which misses our bar of 15%, LAK's 20% and HSE06's 18%. r²SCAN's were 20 to 26% too small at three Ga, 43% at the one Zn, and up to 17% too large at three O. With semicore potentials, which we tried afterwards, its median miss was 18%. We found none at In or H, or in a film.", "series": "Quadrupole couplings: single H atoms in oxygen vacancies in amorphous In–Ga oxide (In:Ga = 1:2)", "cell": {"name": "cell 3, site 121", "atoms_with_no_defect": "In24 Ga48 O108", "side_Å": 12.97, "film's_density_g/cm³": 5.82}, "charge": "+1", "hydrogen_is": "H on metal", "metals_about_the_vacant_site_in_the_perfect_film": "InGa2", "atoms_within_4_Å_of_the_defect_or_described_below,_by_their_numbers_in_this_cell,_xyz_in_Å": "the vacant site: -0.20 -0.18 -0.24; H 179: 0.00 0.00 0.00; Ga 48: -0.55 0.40 1.45; Ga 50: -1.29 0.60 -1.57; In 18: 1.78 -0.67 -0.76; O 137: -1.56 -1.19 -1.49; O 164: 0.47 0.66 -2.41; O 94: 1.16 -2.09 0.61; O 135: -1.93 1.68 -0.18; O 112: 0.09 2.13 1.59; O 114: 2.50 1.03 0.21; O 123: -2.25 -0.36 1.62; O 170: 0.44 -0.36 2.86; Ga 51: -2.82 -1.62 0.06; Ga 34: 0.06 -3.42 -0.11; O 166: -1.64 -3.03 0.68; O 144: 2.06 -1.57 -2.58; In 16: 1.91 2.99 0.59; Ga 38: 0.92 -0.75 -3.76; O 84: -2.42 1.37 -2.82; Ga 28: -3.52 1.12 0.97; Ga 44: 1.55 2.14 -2.79; O 91: -4.04 -0.18 -0.37; Ga 25: 1.88 0.73 3.29; Ga 47: -1.72 -2.50 -2.97; O 174: -1.11 -3.79 -1.65", "nuclei": [{"nucleus": "²H of atom 179", "is": "an H on metal", "neighbours_(and_how_many_O_each_metal_has)": "Ga at 1.60 Å (3 O), In at 2.05 Å (5 O), Ga at 2.12 Å (4 O); nearest O at 2.47 and 2.47 Å", "C_Q_MHz": {"r²SCAN": 0.075, "LAK": 0.077, "HSE06": 0.076}, "η": {"r²SCAN": 0.46, "LAK": 0.47, "HSE06": 0.47}}, {"nucleus": "¹⁷O of atom 84", "is": "the most changed O within 4 Å", "neighbours_(and_how_many_O_each_metal_has)": "Ga at 1.85 Å (4 O), Ga at 1.87 Å (4 O), In at 2.21 Å (5 O)", "from_the_defect_Å": 3.74, "in_the_perfect_film": "Ga at 1.91 Å (5 O), Ga at 2.00 Å (5 O), In at 2.10 Å (5 O)", "moved_from_there_Å": 0.29, "in_the_perfect_film_in_r²SCAN": {"C_Q_MHz": 3.38, "η": 0.22}, "C_Q_MHz": {"r²SCAN": 4.85, "LAK": 4.55, "HSE06": 5.02}, "η": {"r²SCAN": 0.51, "LAK": 0.53, "HSE06": 0.51}}, {"nucleus": "⁷¹Ga of atom 48", "is": "the nearest metal to an H on metal", "neighbours": "O at 1.85, 1.87 and 1.88 Å; H at 1.60 Å; nearest metal Ga at 3.06 Å", "from_the_defect_Å": 1.6, "in_the_perfect_film": "O at 1.82, 1.86, 1.88 and 1.89 Å; nearest metal Ga at 3.06 Å", "moved_from_there_Å": 0.06, "in_the_perfect_film_in_r²SCAN": {"C_Q_MHz": 20.2, "η": 0.27}, "C_Q_MHz": {"r²SCAN": 16.2, "LAK": 16.3, "HSE06": 16.5}, "η": {"r²SCAN": 0.55, "LAK": 0.56, "HSE06": 0.6}}], "other_atoms_within_4_Å": {"columns": "the atom (and its neighbours), its distance from the defect in Å, C_Q in MHz in the perfect film in r²SCAN, the same here in r²SCAN, LAK and HSE06, and η here in r²SCAN", "rows": ["Ga 50 (4 O and 1 H, was 5 O) 1.89 26.3 -18.0 -18.2 -18.7 0.70", "In 18 (5 O and 1 H, was 5 O) 2.05 -130 275 272 290 0.44", "O 137 (Ga3) 2.11 4.39 4.76 4.50 4.92 0.44", "O 164 (InGa3, was Ga3) 2.42 4.86 3.46 3.27 3.56 0.14", "O 94 (In2Ga) 2.47 6.11 6.09 5.74 6.29 0.38", "O 135 (InGa2) 2.54 3.77 4.62 4.38 4.75 0.66", "O 112 (InGa2) 2.66 5.44 5.64 5.29 5.85 0.22", "O 114 (In2Ga) 2.72 4.34 4.64 4.29 4.90 0.39", "O 123 (Ga4) 2.77 -2.98 -2.93 -2.78 -3.05 0.68", "O 170 (InGa2) 2.91 6.18 6.14 5.77 6.38 0.30", "Ga 51 (6 O, was 5 O) 3.01 25.9 19.3 19.7 19.8 0.48", "Ga 34 (5 O) 3.26 10.6 11.5 11.6 11.8 0.64", "O 166 (InGa2, was InGa3) 3.33 3.17 3.02 2.82 3.18 0.18", "O 144 (InGa2) 3.53 5.30 5.30 4.93 5.57 0.13", "In 16 (6 O) 3.59 -262 -220 -219 -230 0.55", "Ga 38 (4 O) 3.73 -14.4 23.7 23.8 24.7 0.44", "Ga 28 (6 O) 3.77 8.7 5.7 5.7 6.0 0.80", "Ga 44 (4 O) 3.84 17.5 -17.3 -17.3 -18.1 0.60", "O 91 (InGa2) 3.84 -5.02 5.34 5.00 5.56 0.85", "Ga 25 (4 O) 3.86 -22.2 -20.6 -20.8 -21.6 0.59", "Ga 47 (5 O) 3.89 -9.8 9.6 9.7 9.8 0.86", "O 174 (InGa3) 3.99 2.67 2.35 2.37 2.29 0.38"]}, "run_times": ["r²SCAN ground state, with core levels and field gradients, in VASP, 2 runs (180 atoms): 657 to 1,068 s each on 16 vCPUs (AMD EPYC, Intel Xeon).", "LAK ground state, with core levels and field gradients, in VASP (180 atoms): 1,078 s on 16 vCPUs (AMD EPYC).", "HSE06 ground state, with core levels and field gradients, in VASP (180 atoms): 4,104 s on 16 vCPUs (AMD EPYC)."]}